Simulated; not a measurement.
{"formula": "Ti2Sn", "space_group": "P6_3/mmc", "property": "surface energy and work function", "of": {"face": "(0 0 0 1)", "termination": "half a plane of Ti, with TiSn at 1.41 Å beneath it as cut"}, "method": {"name": "r²SCAN on a slab", "program": "dft", "known_error": "In our r²SCAN tests, work functions were 0.2 eV too low on average and up to 0.7 (37 faces of 16 crystals), and five elements' mean surface energies within 21% of measurement; compounds' are untested."}, "notes": ["The surface stress is rough: in our test on one face of a metal, it went from 0.8 to 1.9 N/m with the mesh and the thickness.", "The cut leaves half of one plane on each side, and a face that ends in a whole plane can have very different values.", "The cut breaks 25.8 Ti–Sn (2.81 to 3.07 Å) and 20.6 Ti–Ti (2.81 to 3.07 Å) bonds per nm², for the two new faces together.", "The slab is bare and stoichiometric. A learned potential (PET-OMat) chose its cut and starting positions, from which r²SCAN relaxed it. A reconstruction may have been missed, and no other thickness was tried.", "The values leave out spin–orbit coupling.", "The remaining notes are on the crystal's structure and ground state.", "A real form can lie above another if it is made at high pressure or temperature. DFT can also misrank two forms, as r²SCAN puts rutile above anatase, and hcp Co above bcc."], "caution": "The crystal's structure or ground state is in some doubt; see the notes after the results.", "structure": {"cell": {"a": 4.734, "c": 5.626}, "sites": [["Ti", "2a", 0, 0, 0], ["Ti", "2c", "1/3", "2/3", 0.25], ["Sn", "2d", "1/3", "2/3", 0.75]], "relaxed_in": "r²SCAN", "starting_structure": "a measured one from the Crystallography Open Database", "slab": {"atoms": 36, "thickness_A": 16.9, "surface_cell": {"a": 4.73, "b": 8.2, "gamma": 90.0}}}, "values": {"surface_energy_J_per_m2": 1.63, "work_function_eV": 3.51, "tensile_surface_stress_averaged_over_directions_N_per_m": 1.0, "outer_atoms_move_out_from_slab_middle_A": {"Ti": -0.36}}, "ground_state": {"method": "r²SCAN", "program": "dft", "energy_above_hull_meV_per_atom": 14, "magnetic_order": "none"}, "notes_on_the_results": {"notes": ["Another cut of this face gives 1.64 J/m², as the mean of its two sides.", "The remaining notes are on the crystal's structure and ground state.", "The crystal lies 14 meV per atom above another structure of this formula, one from Alexandria in space group Pnma."]}, "run_times": {"this_property": ["The learned potential PET-OMat, screening and relaxations of candidate slabs, 3 runs (at most 112 atoms): from 24 s (1 face) to 2.4 min (13 faces) on 16 vCPUs, summing to 3.3 min.", "r²SCAN relaxation in a fixed cell, 5 runs (cell with vacuum): from 45 s (18 atoms, 64 k-points, 3 steps) to 8.2 min (48 atoms, 28 k-points, 5 steps) on 16 vCPUs, summing to 18 min.", "r²SCAN single point, 7 runs: from 12 s (18 atoms, 144 k-points, cell with vacuum) to 85 s (48 atoms, 60 k-points, cell with vacuum) on 16 vCPUs, summing to 5.3 min.", "r²SCAN single point, 3 runs (6 atoms): from 7 s (12×12×12 k-mesh) to 29 s (1,920 k-points) on 4 vCPUs (AMD EPYC), summing to 54 s.", "Together these used 7.3 vCPU-hours.", "These runs were for 5 cuts of its faces together."]}}